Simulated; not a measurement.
{"formula": "GaAsO4", "space_group": "I-4", "property": "relaxed structure and formation energy", "method": {"name": "r²SCAN", "program": "dft", "known_error": "On oxides and halides in our tests, it missed measured formation enthalpies by 0.07 eV per atom and volumes by 1% on average. Its competing phases and elements may have used any of our builds. Put on one zero, their energies agreed within 0.13 meV per atom in nine of ten, but about one magnetic run in fifty ended in another state."}, "notes": ["A learned potential took the relaxation's first steps, and DFT finished it. No distortion of lower symmetry was looked for, except any that an order of spins or orbitals brings, so the crystal may be unstable against one.", "The hull is built from a list of measured and predicted phases of these elements, in the same method. Most of those were relaxed by a learned potential and then loosely by DFT, which in a few left the potential's cell as it was.", "The formation energy is relative to α-Ga, black As (not its usual form) and O₂ molecules.", "The gap in r²SCAN is typically 20 to 30% too narrow, by our tests."], "values": {"formation_energy_eV_per_atom": -1.635, "energy_above_hull_meV_per_atom": 15, "cohesive_energy_eV_per_atom": 4.48, "band_gap_eV": 4.44, "gap_is_direct": false, "least_direct_gap_eV": 4.76, "density_g_per_cm3": 3.57, "volume_Å3_per_atom": 16.18, "magnetic_order": "none", "dimensions_of_bonding": 3, "is_polar": false, "nearest_neighbours_Å": {"As–O": 1.68, "Ga–O": 1.83}, "neighbours": {"Ga": "4 O at 1.83 Å [GaO₄ tetrahedron, angles 106 to 117°]", "As": "4 O at 1.68 Å [AsO₄ tetrahedron, angles 107 to 114°]", "O": "1 As at 1.68 Å and 1 Ga at 1.83 Å (As–O–Ga 128°)"}, "lowest_mixture_of_other_formulas": [{"formula": "Ga3O3(AsO4)", "space_group": "R3m", "share_of_atoms": 0.611, "formation_energy_eV_per_atom": -1.832, "structure_is_by_analogy": true}, {"formula": "As2O5", "space_group": "P2_12_12_1", "share_of_atoms": 0.389, "formation_energy_eV_per_atom": -1.209, "structure_is_from": "the Materials Project"}], "energy_above_that_mixture_meV_per_atom": -45}, "measured": ["Measured on GaAsO4 (hexagonal, P3121): density 4.2 g/cm³.", "Measured on GaAsO4 (hexagonal, P3121): density 4.2 g/cm³ (calculated from X-ray cell).", "Measured on GaAsO4 (P3121): formation enthalpy -240.6 kcal/mol (298 K).", "Measured on GaAsO4 (P3121): formation enthalpy -240.6 kcal/mol, or -1.739 eV/atom (298 K).", "Measured on GaAsO4 (P3121): volume 13.63 Å³/atom (293 K, diffraction).", "Measured on GaAsO4 (P3121): volume 13.61 Å³/atom (173 K, diffraction)."], "structure": {"cell": {"a": 5.077, "c": 7.533}, "sites": [["Ga", "2a", 0, 0, 0], ["As", "2c", 0, 0.5, 0.25], ["O", "8g", 0.1508, 0.2669, 0.1278]], "relaxed_in": "r²SCAN", "before_relaxation": {"source": "a calculated one from the Alexandria database", "space_group": "I-4", "cell": {"a": 5.173, "c": 7.607}, "sites": [["Ga", "2a", 0, 0, 0], ["As", "2c", 0, 0.5, 0.25], ["O", "8g", 0.1509, 0.2653, 0.1277]]}}, "notes_on_the_results": {"notes": ["Through its 4 O, Ga shares corners with 4 As. Through its 4 O, As shares corners with 4 Ga.", "The crystal lies 15 meV per atom above another structure of this formula, a measured one (COD 1518033) in space group P3_121. That structure has a formation energy of −1.650 eV per atom and 13.8 Å³ per atom, and is listed with 18 atoms in its primitive cell. On its own mesh of k-points, that structure's gap is 4.1 eV in r²SCAN.", "No moments survive from a start with parallel spins.", "The band gap is indirect, from the zone-boundary point k = (0.5, 0, 0.5) to Γ. The least direct gap lies at Γ. Here k is in the reciprocal axes of the conventional cell."]}, "run_times": {"relaxation_and_ground_state": ["The learned potential PET-MAD, first guess at the structure, which DFT may not use (6 atoms): 10 s on 4 vCPUs (AMD EPYC).", "r²SCAN single point, 2 runs (6 atoms): 5 s (5×5×5 k-mesh, spin-polarised) and 9 s (432 k-points) on 4 vCPUs (AMD EPYC).", "r²SCAN relaxation (6 atoms, 5×5×5 k-mesh, 5 steps): 9 s on 4 vCPUs (AMD EPYC).", "r²SCAN single point with band energies, 2 runs (6 atoms, 5×5×5 k-mesh): 6 s (bands at 10 k-points) and 10 s (bands at 79 k-points) on 4 vCPUs (AMD EPYC).", "Together these used 3.3 vCPU-minutes."]}}